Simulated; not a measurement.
{"formula": "KPd2O3", "space_group": "R-3m", "property": "infrared spectrum", "method": {"name": "r²SCAN, from the harmonic vibrations at Γ and the Born charges", "program": "dft", "known_error": "In our tests of r²SCAN on 200 measured infrared and Raman lines of 41 crystals, half of the frequencies were within 1.6% and nine in ten within 7%, soft ones worst, but no intensity was compared with a measurement."}, "notes": ["By symmetry, the optical modes are 3A1g + 4Eg, seen in Raman spectra alone; 5A2u + 7Eu, seen in infrared spectra alone; and 2A1u + A2g, seen in neither.", "Only a few kinds of bond are examined in naming a mode's motion, so it may also stretch others.", "The lines are at their harmonic, transverse frequencies. Stability away from Γ wasn't calculated. Intensities are areas, averaged over directions and for a mole of the formula as it's written. A relative one has the largest as 100, and is null where symmetry forbids the line. Brackets give the direction of the field that is absorbed. Only the main shares of the kinetic energy are given."], "caution": "The crystal's structure or ground state is in some doubt; see the notes after the results.", "values": {"infrared_active_lines": 12, "strongest_line_cm-1": 550, "its_intensity_km_per_mol": 996, "total_intensity_km_per_mol": 2482, "highest_polar_longitudinal_frequency_cm-1": 599, "lines": [{"frequency_cm-1": 100, "symmetry": "Eu (⊥ c)", "relative_intensity": 3, "raman_active": false, "kinetic_energy": "K 83%, Pd 16%"}, {"frequency_cm-1": 132, "symmetry": "Eg", "relative_intensity": null, "raman_active": true, "kinetic_energy": "K 100%"}, {"frequency_cm-1": 135, "symmetry": "Eu (⊥ c)", "relative_intensity": 0, "raman_active": false, "kinetic_energy": "Pd 91%"}, {"frequency_cm-1": 164, "symmetry": "A2u (∥ c)", "relative_intensity": 4, "raman_active": false, "kinetic_energy": "Pd 60%, K 37%"}, {"frequency_cm-1": 170, "symmetry": "A1g", "relative_intensity": null, "raman_active": true, "kinetic_energy": "K 100%"}, {"frequency_cm-1": 178, "symmetry": "Eu (⊥ c)", "relative_intensity": 0, "raman_active": false, "kinetic_energy": "Pd 88%"}, {"frequency_cm-1": 204, "symmetry": "A1u", "relative_intensity": null, "raman_active": false, "kinetic_energy": "Pd 90%"}, {"frequency_cm-1": 215, "symmetry": "A2u (∥ c)", "relative_intensity": 6, "raman_active": false, "kinetic_energy": "Pd 48%, K 47%"}, {"frequency_cm-1": 241, "symmetry": "A2u (∥ c)", "relative_intensity": 0, "raman_active": false, "kinetic_energy": "Pd 92%"}, {"frequency_cm-1": 319, "symmetry": "Eu (⊥ c)", "relative_intensity": 0, "raman_active": false, "kinetic_energy": "Pd 94%"}, {"frequency_cm-1": 365, "symmetry": "Eg", "relative_intensity": null, "raman_active": true, "kinetic_energy": "O 100%", "motion": "stretches Pd–O"}, {"frequency_cm-1": 409, "symmetry": "A2g", "relative_intensity": null, "raman_active": false, "kinetic_energy": "O 100%", "motion": "stretches Pd–O"}, {"frequency_cm-1": 469, "symmetry": "A1g", "relative_intensity": null, "raman_active": true, "kinetic_energy": "O 100%", "motion": "stretches Pd–O"}, {"frequency_cm-1": 472, "symmetry": "A2u (∥ c)", "relative_intensity": 1, "raman_active": false, "kinetic_energy": "O 91%", "motion": "stretches Pd–O"}, {"frequency_cm-1": 480, "symmetry": "Eg", "relative_intensity": null, "raman_active": true, "kinetic_energy": "O 100%", "motion": "stretches Pd–O"}, {"frequency_cm-1": 485, "symmetry": "Eu (⊥ c)", "relative_intensity": 78, "raman_active": false, "kinetic_energy": "O 84%, Pd 15%", "motion": "stretches Pd–O"}, {"frequency_cm-1": 493, "symmetry": "Eg", "relative_intensity": null, "raman_active": true, "kinetic_energy": "O 100%", "motion": "stretches Pd–O"}, {"frequency_cm-1": 507, "symmetry": "Eu (⊥ c)", "relative_intensity": 43, "raman_active": false, "kinetic_energy": "O 88%", "motion": "stretches Pd–O"}, {"frequency_cm-1": 508, "symmetry": "A1u", "relative_intensity": null, "raman_active": false, "kinetic_energy": "O 90%", "motion": "stretches Pd–O"}, {"frequency_cm-1": 550, "symmetry": "Eu (⊥ c)", "relative_intensity": 100, "raman_active": false, "kinetic_energy": "O 88%", "motion": "stretches Pd–O"}, {"frequency_cm-1": 550, "symmetry": "A2u (∥ c)", "relative_intensity": 13, "raman_active": false, "kinetic_energy": "O 80%, Pd 20%", "motion": "stretches Pd–O"}, {"frequency_cm-1": 551, "symmetry": "A1g", "relative_intensity": null, "raman_active": true, "kinetic_energy": "O 100%", "motion": "stretches Pd–O"}]}, "structure": {"cell": {"a": 6.127, "c": 18.382}, "sites": [["K", "6c", 0, 0, 0.1706], ["Pd", "3a", 0, 0, 0], ["Pd", "9e", 0.5, 0, 0], ["O", "18h", 0.1668, 0.8332, 0.7213]], "relaxed_in": "r²SCAN", "starting_structure": "a measured one from the Crystallography Open Database"}, "ground_state": {"method": "r²SCAN", "program": "dft", "energy_above_hull_meV_per_atom": 0, "magnetic_order": "none"}, "notes_on_the_results": {"notes": ["The Born charges, as means over directions and each element's atoms, are 1.25 for K, 1.98 for Pd and −1.74 for O. A line's dipole needn't follow from the mean Born charges, since their principal values run from 0.93 to 1.88 for K, from −0.26 to 4.84 for Pd and from −2.67 to −0.90 for O.", "The remaining notes are on the crystal's structure and ground state.", "In our tests on compounds of Rh, Ir, Pd, Pt or Au with oxygen or a halogen, so narrow a gap in r²SCAN was typically 45 to 65% narrower than HSE06's, which may itself be too wide."]}, "run_times": {"this_property": ["r²SCAN DFPT Γ-point phonons, permittivity and Born charges with their ground state (12 atoms, 100 k-points, further k-points of its own for the field's response): 45 s on 16 vCPUs (AMD EPYC)."]}}